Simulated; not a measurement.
{"formula": "PbNb3S6", "space_group": "P6_3/mcm", "property": "Bader charges", "method": {"name": "r²SCAN, with Bader's analysis of the density", "program": "our DFT code", "known_error": "In our tests on over 100 crystals, our DFT code's and VASP's mean charges of an element differed by 0.01 e in the median, and by about 0.3 e at most, in perchlorates, where our DFT code's match a calculation with all the electrons."}, "notes": ["A Bader charge is not an oxidation state: in a salt it's usually smaller, and in an alloy it also counts how the atoms share the space.", "Our own script averages the atoms' charges, and gives any maximum of the density on a bond between two like atoms of a non-metal or metalloid to those atoms.", "Electrons between the atoms, as in an electride, count as an atom's unless the density has a maximum there.", "The values leave out spin–orbit coupling."], "structure": {"cell": {"a": 5.842, "c": 14.881}, "sites": [["Pb", "2b", 0, 0, 0], ["Nb", "2a", 0, 0, 0.25], ["Nb", "4c", "1/3", "2/3", 0.25], ["S", "12k", 0.3359, 0, 0.1462]], "relaxed_in": "r²SCAN", "starting_structure": "a calculated one from the Materials Project"}, "values": {"mean_charges_e": {"Pb": 1.17, "Nb": 1.61, "S": -1.0}, "mean_basin_volumes_Å3": {"Pb": 27.3, "Nb": 13.1, "S": 25.0}}, "ground_state": {"method": "r²SCAN", "program": "our DFT code", "energy_above_hull_meV_per_atom": 0, "magnetic_order": "none"}, "run_times": {"this_property": ["Our DFT code, r²SCAN single point with Bader charges (20 atoms, 324 k-points): 30 s on 16 vCPUs (AMD EPYC)."]}}